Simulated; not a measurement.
{"formula": "Ba2FeWO6", "space_group": "Immm", "property": "Bader charges", "method": {"name": "r²SCAN+U (U = 2.5 eV on Fe and 3 eV on W), with Bader's analysis of the density", "program": "our DFT code", "known_error": "In our tests on over 100 crystals, our DFT code's and VASP's mean charges of an element differed by 0.01 e in the median, and by about 0.3 e at most, in perchlorates, where our DFT code's match a calculation with all the electrons."}, "notes": ["A Bader charge is not an oxidation state: in a salt it's usually smaller, and in an alloy it also counts how the atoms share the space.", "Our own script averages the atoms' charges, and gives any maximum of the density on a bond between two like atoms of a non-metal or metalloid to those atoms.", "The values leave out spin–orbit coupling.", "The remaining notes are on the crystal's structure and ground state.", "In our tests on oxides, the gap in r²SCAN with a U missed measured ones by 0.5 eV on average, and was about as often too wide as too narrow.", "r²SCAN+U can choose the wrong magnetic order, or give one to a crystal that really has none.", "With a U, an order of the d orbitals can distort a crystal far more than it really does."], "caution": "The crystal's structure or ground state is in some doubt; see the notes after the results.", "values": {"mean_charges_e": {"Ba": 1.6, "Fe": 1.52, "W": 3.14, "O": -1.31}, "mean_basin_volumes_Å3": {"Ba": 21.3, "Fe": 9.3, "W": 8.4, "O": 12.6}}, "structure": {"cell": {"a": 5.702, "b": 5.781, "c": 8.249}, "sites": [["Ba", "4i", 0, 0, 0.2481], ["Fe", "2b", 0, 0.5, 0.5], ["W", "2d", 0.5, 0, 0.5], ["O", "4j", 0.5, 0, 0.2664], ["O", "8n", 0.2391, 0.2638, 0]], "relaxed_in": "r²SCAN+U (U = 2.5 eV on Fe and 3 eV on W)", "starting_structure": "a measured one from the Crystallography Open Database"}, "ground_state": {"method": "r²SCAN+U", "program": "our DFT code", "energy_above_hull_meV_per_atom": 0, "magnetic_order": "antiferromagnetic"}, "notes_on_the_results": {"notes": ["The remaining notes are on the crystal's structure and ground state.", "The crystal's structure is within 0.1 Å of space group Fm-3m.", "The crystal's relaxation began in space group Fm-3m with 10 atoms in the primitive cell, and didn't keep that symmetry.", "The lowest calculated mixture of competing phases rests on the fitted energy of Fe, with which that metal's compounds are usually off by 0.1 eV for each of its atoms, and seldom by over 0.3. Alloys and other metal-rich compounds of Fe are left out in r²SCAN+U, and one of them might lower the mixture."]}, "run_times": {"this_property": ["Our DFT code, r²SCAN+U single point with Bader charges (20 atoms, 160 k-points, spin-polarised): 28 s on 16 vCPUs (AMD EPYC)."]}}